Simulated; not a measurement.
{"series": "added I (3/4 for each (1×1) cell), on bare (100) faces of the class: group IV", "what_changes": "the material, and with it the slab's cell and thickness", "about": "These values are gathered from the members' own records, and the series may have further members that aren't given here. A pair of members is compared in the methods that have both. The methods disagree on it if two put it in opposite orders, each by more than any stated margin, and it's otherwise too close to tell if one is within that margin. Signs are counted likewise. A percentage is null where the mean size is within the margin. Agreement between methods doesn't show that they're right.", "quantities": [{"quantity": "the mean energy of 1/2 I₂(g) → I(surface), in eV", "methods_and_checks": ["r²SCAN+rVV10, on the lowest structures that a search on learned potentials and DFT's relaxations found. A mean or a change counts from the starting surface. RPBE, rev-vdW-DF2 and HSE06 are single points on the r²SCAN+rVV10 structures and lattice, and of those only rev-vdW-DF2 has dispersion. The cell keeps the untreated lattice, so a modified layer can be strained. Energies have no zero-point, thermal or spin–orbit terms, and none is a barrier. Against measurements, r²SCAN+rVV10 overbound atoms on metals by a mean 12% of their bonds (28% for halogens), where RPBE erred by 5%, and its shifts of levels were off by 38%. Both missed our marks. No binding energy was checked on a semiconductor."], "members": [{"member": "bare Ge(100), with buckled dimers (p(2×2)), at 4.7 per nm²", "note": "The added atoms lie on the surface, and break none of its back bonds.", "r²SCAN+rVV10": -1.65, "RPBE": -1.07, "rev-vdW-DF2": -1.42, "HSE06": -1.41}, {"member": "bare Si(100), with buckled dimers (p(2×2)), at 5.1 per nm²", "note": "The added atoms lie on the surface, and break none of its back bonds.", "r²SCAN+rVV10": -1.99, "RPBE": -1.42, "rev-vdW-DF2": -1.81, "HSE06": -1.76}], "agreement": {"margin": 0.03, "all methods": {"on_each_member's_sign": {"agree": 2, "disagree": 0}, "on_each_pair's_order": {"agree": 1, "disagree": 0}}, "RPBE against r²SCAN+rVV10": {"on_each_member's_sign": {"agree": 2, "disagree": 0}, "on_each_pair's_order": {"agree": 1, "disagree": 0}, "mean_difference": 0.575, "mean_absolute_difference_as_percent_of_the_mean_size": 31.6, "mean_absolute_difference_in_changes_between_members_as_percent_of_their_mean_size": 2.9}, "rev-vdW-DF2 against r²SCAN+rVV10": {"on_each_member's_sign": {"agree": 2, "disagree": 0}, "on_each_pair's_order": {"agree": 1, "disagree": 0}, "mean_difference": 0.205, "mean_absolute_difference_as_percent_of_the_mean_size": 11.3, "mean_absolute_difference_in_changes_between_members_as_percent_of_their_mean_size": 14.7}, "HSE06 against r²SCAN+rVV10": {"on_each_member's_sign": {"agree": 2, "disagree": 0}, "on_each_pair's_order": {"agree": 1, "disagree": 0}, "mean_difference": 0.235, "mean_absolute_difference_as_percent_of_the_mean_size": 12.9, "mean_absolute_difference_in_changes_between_members_as_percent_of_their_mean_size": 2.9}}}, {"quantity": "the rise of the vacuum level over the slab's inside, in eV", "methods_and_checks": ["r²SCAN+rVV10, on the lowest structures that a search on learned potentials and DFT's relaxations found. A mean or a change counts from the starting surface. RPBE, rev-vdW-DF2 and HSE06 are single points on the r²SCAN+rVV10 structures and lattice, and of those only rev-vdW-DF2 has dispersion. The cell keeps the untreated lattice, so a modified layer can be strained. Energies have no zero-point, thermal or spin–orbit terms, and none is a barrier. Against measurements, r²SCAN+rVV10 overbound atoms on metals by a mean 12% of their bonds (28% for halogens), where RPBE erred by 5%, and its shifts of levels were off by 38%. Both missed our marks. No binding energy was checked on a semiconductor."], "members": [{"member": "bare Ge(100), with buckled dimers (p(2×2)), at 4.7 per nm²", "r²SCAN+rVV10": 0.61, "RPBE": 0.64, "rev-vdW-DF2": 0.64, "HSE06": 0.71}, {"member": "bare Si(100), with buckled dimers (p(2×2)), at 5.1 per nm²", "r²SCAN+rVV10": 0.13, "RPBE": 0.12, "rev-vdW-DF2": 0.14, "HSE06": 0.2}], "agreement": {"margin": 0.03, "all methods": {"on_each_member's_sign": {"agree": 2, "disagree": 0}, "on_each_pair's_order": {"agree": 1, "disagree": 0}}, "RPBE against r²SCAN+rVV10": {"on_each_member's_sign": {"agree": 2, "disagree": 0}, "on_each_pair's_order": {"agree": 1, "disagree": 0}, "mean_difference": 0.01, "mean_absolute_difference_as_percent_of_the_mean_size": 5.4, "mean_absolute_difference_in_changes_between_members_as_percent_of_their_mean_size": 8.3}, "rev-vdW-DF2 against r²SCAN+rVV10": {"on_each_member's_sign": {"agree": 2, "disagree": 0}, "on_each_pair's_order": {"agree": 1, "disagree": 0}, "mean_difference": 0.02, "mean_absolute_difference_as_percent_of_the_mean_size": 5.4, "mean_absolute_difference_in_changes_between_members_as_percent_of_their_mean_size": 4.2}, "HSE06 against r²SCAN+rVV10": {"on_each_member's_sign": {"agree": 2, "disagree": 0}, "on_each_pair's_order": {"agree": 1, "disagree": 0}, "mean_difference": 0.085, "mean_absolute_difference_as_percent_of_the_mean_size": 23.0, "mean_absolute_difference_in_changes_between_members_as_percent_of_their_mean_size": 6.2}}}]}